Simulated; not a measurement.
{"formula": "KUO2(CO3)", "space_group": "P6_3/mmc", "property": "refractive index and optical absorption", "method": {"name": "r²SCAN+U by independent particles, moved to HSE06's gap, without excitons, local fields, phonons or spin–orbit coupling", "program": "dft", "known_error": "We have no test on magnets, and in our tests on 54 other crystals with direct gaps over 1.2 eV, it missed the refractive index measured below the gap by 3% on average."}, "notes": ["Spin–orbit coupling, which is left out, splits a partly filled f shell, and may change the gap and this spectrum markedly.", "The onsets share the error of HSE06's gap. We have no test on such magnets, and in our tests on four magnetic dioxides of actinides HSE06 missed the measured gap by 0.3 eV on average.", "The remaining notes are on the crystal's structure and ground state.", "The ground state's moments on uranium are the spins alone, without the orbital moments that spin–orbit coupling brings. The real moments on uranium, and their order, may be quite different, or they may vanish.", "In our tests on UO₂, CeO₂ and CeF₃, the gap in r²SCAN+U was about 1 to 3 eV too narrow (against the measured gaps in Chen and Kaltsoyannis, J. Phys. Chem. C 126, 11426, 2022; Lukens et al., Chemical Science, 2023; and Itoh et al., Journal of Luminescence, 2009).", "With spin–orbit coupling a gap in r²SCAN+U is usually too narrow, so it needn't be nearer the real one than the gap without.", "r²SCAN+U can choose the wrong magnetic order, or give one to a crystal that really has none."], "caution": "Some of these results are doubtful; see the notes after them.", "values": {"refractive_index_at_long_wavelengths": 1.71, "electronic_permittivity": 2.93, "refractive_index_at_589_nm": 1.73, "refractive_index_at_589_nm_by_polarisation": {"across c": 1.69, "along c": 1.81}, "birefringence_at_long_wavelengths": 0.118, "birefringence_at_589_nm": 0.122, "abbe_number": 60, "onset_of_direct_absorption_at_1_per_μm_eV": 4.91, "onset_above_band_gap_eV": 1.64, "onset_of_direct_absorption_at_10_per_μm_eV": 7.16, "direct_absorption_at_589_nm_per_μm": 0, "efficiency_of_an_ideal_solar_cell_0.5_μm_thick_by_direct_absorption_percent": 0.0}, "structure": {"cell": {"a": 5.123, "c": 10.176}, "sites": [["K", "2a", 0, 0, 0], ["U", "2c", "1/3", "2/3", 0.25], ["C", "2d", "1/3", "2/3", 0.75], ["O", "4f", "1/3", "2/3", 0.07], ["O", "6h", 0.8114, 0.6228, 0.25]], "relaxed_in": "r²SCAN+U (U = 1 eV on uranium)", "starting_structure": "a guess, made by putting other elements into another crystal's structure, and relaxing or resizing it with learned potentials"}, "ground_state": {"method": "r²SCAN+U", "program": "dft", "energy_above_hull_meV_per_atom": 7, "magnetic_order": "antiferromagnetic"}, "notes_on_the_results": {"notes": ["Every transition is moved up by 1.45 eV, which makes the least direct gap 3.36 eV, as in HSE06. The band gap in HSE06 is 3.27 eV, and without phonons nothing is absorbed between the two.", "The transition across r²SCAN+U's least direct gap is forbidden or nearly so: its Kane energy 2|p|²/m is under 0.01 eV. No transition at that point up to 3.0 eV higher has a mean Kane energy of 1 eV.", "Direct absorption that is under 1 per μm, but can still matter in a thick piece, begins at the least direct gap of 3.36 eV.", "Some polarisation reaches 1 per μm at 3.94 eV, but from 3.95 to 4.90 eV none does, and only at 6.64 eV do they all. By axis, it is first reached at 4.90 eV across c and 6.49 eV along c. In between, the strongest absorption falls back to 0.00 per μm, at 4.63 eV.", "Up to 10 eV, the mean ε₂, smoothed by 0.1 eV, has peaks of 1.6 at 7.5 eV, 1.2 at 8.0 eV and 5.3 at 9.2 eV.", "In a magnet one shift for all transitions is crude, and those within an ion's own shell, which colour many such crystals, are missing. Its magnetic order, with its orbitals, has less symmetry than the given structure, and so adds to any difference between polarisations. Domains, or warmth, would average that part out. Local fields, which are strong in a molecule or a molecular ion, would lower the index most along its bonds, and can halve the birefringence, though they hardly changed a carbonate's. With uranium, spin–orbit coupling could lower the edge by anything from almost nothing to about 1.2 eV, and no value from this spectrum is corrected for that. If p, d or f levels of uranium form a band edge, spin–orbit coupling mixes them, which can brighten a weak or forbidden transition, though not one that parity forbids, and can shrink the spread between polarisations. r²SCAN+U misplaces the f levels of uranium, so the transitions from or to them are unreliable.", "A weaker band lies below the main absorption, and the onset at 1 per μm may be either's.", "The remaining notes are on the crystal's structure and ground state.", "An order of the f orbitals strains the crystal by up to 0.4% and shifts atoms by up to 0.01 Å, which is averaged out in the structure that is given."]}, "run_times": {"this_property": ["HSE06 single point with band energies, 2 runs (32 atoms, 15 k-points, bands at 6 k-points, spin-polarised): 4.6 to 11 min each on 16 vCPUs.", "PBEsol+U single point, 2 runs (32 atoms, 9 k-points, spin-polarised): 20 to 26 s each on 4 vCPUs (Intel Xeon).", "PBEsol+U search for the lowest filling of the orbitals (32 atoms, 9 k-points, spin-polarised, light settings): 95 s on 4 vCPUs (Intel Xeon).", "r²SCAN+U single point with independent-particle optics, 2 runs (32 atoms, 96 k-points, spin-polarised): 93 s (1 k-point for the optics, 94 empty bands) and 57 min (146 empty bands, k·p interpolation between the k-points) on 16 vCPUs (Intel Xeon).", "Together these used 20 vCPU-hours."]}}